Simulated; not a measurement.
{"material": "amorphous Al₀.₉Si₀.₁O₁.₅₅ on monolayer WS₂", "family": "amorphous insulators on monolayer channels", "design": {"channel": "WS2", "host": "Al", "guest": "Si", "share": 0.1, "nitrogen": 0}, "what": "one periodic stack of amorphous Al₀.₉Si₀.₁O₁.₅₅ and monolayer WS₂, with two interfaces", "formula": "Al48W12H8O86S24Si5", "method": "A stack is periodic, with one perfect trigonal prismatic sheet of 12 formula units between the two faces of a film of the insulator. The film was melted and quenched alone by the learned potential PET-MAD, with every mass set to 25 u, and four hydrogens on each face, which extra anions balance (two H₂O in an oxide). Restraints kept it within 21 Å, the anions apart, and each hydrogen on an anion near its face. That potential, with D3's dispersion, laid the sheet on the film and set the stack's height. Then r²SCAN+rVV10 relaxed its atoms for up to about eight steps at Γ, and r²SCAN at one other k-point lined up the sheet and the film's middle by the potentials at their atoms. The insulator's edges are medians over 6 cells of the glass alone, which PET-MAD quenched and r²SCAN relaxed. They are from PBE0 with 1/ε∞ of exact exchange, in one snapshot of PET-MAD's zero-point and 300 K vibrations. The sheet is cut from the 2H crystal, as r²SCAN+rVV10 relaxes that. Its edges are the free sheet's in HSE06, each moved as spin–orbit coupling moves r²SCAN's. The code is our DFT code, but for the crystal, the spin–orbit shifts and the glass's ε∞, which are VASP's.", "check_against_measurements": {"summary": "This method failed its check, against 20 barriers for holes by photoemission on MoS₂ and WS₂ of one or more layers. A change of insulator was 1.31 eV off (root mean square), where 0.5 was allowed and predicting no change gives 1.28. The values were 1.0 eV off, and the worst, one each of TiO₂ and ZnO, 2.5 eV. Three changes of channel on silica were 0.95 eV off, against 0.57. Six conduction edges by internal photoemission were from 0.4 eV too low to 1.4 eV too high. These figures are from before hydrogen was tethered to the anions in the melt. The channel's gap, which the barrier for electrons subtracts, is unchecked, as are the density, the permittivity and the bonds.", "properties": {}}, "caveats": ["The barriers rest on the dipoles of the film's faces, which the potential and the assumed amount of hydrogen set, and the standard errors leave that out. The potential feels no long-range field, and nothing keeps a film unpolarised. So a stack's barriers are for the film's middle, between faces whose own can differ by 2 eV. An insulator that is grown on a sheet may meet it quite differently, and its screening of the sheet's gap isn't included.", "A stack has a gap if r²SCAN gives it over 0.3 eV at its one k-point. The others are averaged in, and the mean is unsound if they are the majority.", "By our own rule, a cell is partly crystallised if its cations' strongest Bragg peak is over half a perfect crystal's. Glassy ones have 0.15 to 0.4 of it, and some lie between.", "The hybrid's gaps of these glasses can miss those of real films by about 2 eV either way. Silica's is 9.9 eV against a measured 8.9 (Afanas'ev and Stesmans, 2000).", "The quick quench leaves defects in some films, such as molecules of water, or silicon with under four anions."], "against_photoemission": "This very pair wasn't compared. In the check's Al₂O₃ on monolayer WS₂, the barrier for holes is 0.32 eV above one group's measured value. This design may miss by another amount.", "this_stack": {"electron_barrier_ev": 0.98, "hole_barrier_ev": 4.435, "r2scan_gap_at_one_k_point_ev": 2.401}, "mean_of_all_stacks": {"electron_barrier_ev": 1.955, "hole_barrier_ev": 3.457, "percent_with_a_gap": 93.75}, "partly_crystallised": false, "strongest_bragg_peak_of_the_cations": 0.269, "closest_pair_across_without_hydrogen": {"atoms": "S–O", "angstrom": 2.71}, "hydrogens_on_no_anion": 0, "oxygens_with_two_or_more_hydrogens": 0, "silicons_with_under_four_anions": 0, "quench_ps": 13.8, "structure_from_learned_potential": {"lattice_angstrom": [[10.97, 0.0, 0.0], [-5.485, 9.5, 0.0], [0.0, 0.0, 25.514]], "sites_fractional": [["W", 0.1626, 0.6758, 0.0612], ["S", 0.8294, 0.3432, 0.9982], ["S", 0.8305, 0.3421, 0.1201], ["W", 0.3297, 0.0093, 0.0612], ["S", 0.9971, 0.6773, 0.0003], ["S", 0.9939, 0.6747, 0.1222], ["W", 0.1623, 0.1761, 0.0609], ["S", 0.8306, 0.8423, 0.9987], ["S", 0.8276, 0.8442, 0.1205], ["W", 0.3287, 0.5088, 0.0606], ["S", 0.9976, 0.176, 0.9983], ["S", 0.9944, 0.1759, 0.1211], ["W", 0.4954, 0.842, 0.0607], ["S", 0.1634, 0.5113, 0.999], ["S", 0.1614, 0.5081, 0.1219], ["W", 0.4953, 0.3414, 0.0597], ["S", 0.1624, 0.0089, 0.0009], ["S", 0.1626, 0.0096, 0.1227], ["W", 0.6619, 0.6763, 0.0597], ["S", 0.3285, 0.3418, 0.9992], ["S", 0.3309, 0.343, 0.1218], ["W", 0.8293, 0.0101, 0.0592], ["S", 0.4945, 0.6756, 0.999], ["S", 0.4967, 0.6753, 0.1218], ["W", 0.6631, 0.176, 0.0599], ["S", 0.3283, 0.8424, 0.0002], ["S", 0.3294, 0.8428, 0.1226], ["W", 0.8294, 0.5087, 0.0601], ["S", 0.4946, 0.174, 0.999], ["S", 0.4982, 0.1779, 0.1217], ["W", 0.9956, 0.8427, 0.0613], ["S", 0.6626, 0.5089, 0.9985], ["S", 0.6613, 0.5091, 0.1197], ["W", 0.9964, 0.3423, 0.0594], ["S", 0.6606, 0.0085, 0.9986], ["S", 0.6634, 0.0101, 0.1212], ["Al", 0.7941, 0.6449, 0.3699], ["Al", 0.0978, 0.7087, 0.6083], ["O", 0.4915, 0.9102, 0.2944], ["O", 0.4946, 0.28, 0.3596], ["O", 0.8869, 0.4072, 0.3029], ["O", 0.6828, 0.6466, 0.623], ["O", 0.7388, 0.1459, 0.3378], ["Al", 0.0933, 0.4531, 0.5582], ["O", 0.9105, 0.5833, 0.6119], ["O", 0.325, 0.7774, 0.376], ["Al", 0.7226, 0.5295, 0.2446], ["O", 0.6321, 0.3765, 0.5817], ["O", 0.0121, 0.2543, 0.2962], ["O", 0.2358, 0.0577, 0.7016], ["O", 0.1192, 0.5541, 0.4967], ["Si", 0.8672, 0.2534, 0.2931], ["O", 0.9084, 0.8236, 0.3926], ["O", 0.2481, 0.6169, 0.8061], ["O", 0.5321, 0.4352, 0.2716], ["Al", 0.297, 0.7962, 0.7914], ["Al", 0.6918, 0.8217, 0.637], ["O", 0.1184, 0.109, 0.606], ["O", 0.5396, 0.6621, 0.7626], ["Al", 0.2078, 0.7416, 0.4958], ["Al", 0.4449, 0.7882, 0.4222], ["O", 0.6028, 0.0847, 0.4394], ["O", 0.0485, 0.1116, 0.7106], ["O", 0.6096, 0.3229, 0.4751], ["O", 0.4175, 0.3047, 0.6446], ["O", 0.7783, 0.6417, 0.303], ["O", 0.1445, 0.8368, 0.4578], ["O", 0.2774, 0.4085, 0.3527], ["Al", 0.7948, 0.3941, 0.6109], ["O", 0.2956, 0.4497, 0.2478], ["Si", 0.4599, 0.2724, 0.2978], ["Al", 0.868, 0.7063, 0.6457], ["O", 0.3984, 0.9833, 0.8071], ["O", 0.3745, 0.6078, 0.426], ["Al", 0.719, 0.0609, 0.3985], ["O", 0.0695, 0.8158, 0.6521], ["O", 0.522, 0.1225, 0.7018], ["Al", 0.2582, 0.305, 0.492], ["O", 0.0093, 0.8241, 0.8878], ["O", 0.3936, 0.2637, 0.7544], ["O", 0.9478, 0.6252, 0.3781], ["O", 0.6007, 0.7341, 0.2549], ["O", 0.6882, 0.8483, 0.7076], ["O", 0.6059, 0.8773, 0.3877], ["O", 0.8751, 0.8299, 0.794], ["Al", 0.7929, 0.7886, 0.2609], ["Al", 0.8858, 0.3094, 0.7774], ["O", 0.5136, 0.1763, 0.2714], ["Si", 0.5035, 0.7465, 0.7149], ["O", 0.3732, 0.3069, 0.5443], ["O", 0.7387, 0.4057, 0.2118], ["O", 0.3996, 0.4438, 0.8225], ["Si", 0.4839, 0.3651, 0.8063], ["O", 0.178, 0.8129, 0.5525], ["Al", 0.4315, 0.5061, 0.3941], ["Al", 0.1588, 0.0016, 0.2961], ["O", 0.7825, 0.9016, 0.3139], ["Al", 0.7812, 0.5029, 0.7425], ["Al", 0.5421, 0.4692, 0.6114], ["Al", 0.5889, 0.8211, 0.3162], ["O", 0.1669, 0.3585, 0.6531], ["Al", 0.4939, 0.0124, 0.498], ["O", 0.3982, 0.8315, 0.4842], ["O", 0.3336, 0.5962, 0.7124], ["O", 0.712, 0.167, 0.7639], ["O", 0.1506, 0.1094, 0.4822], ["O", 0.8067, 0.6586, 0.7129], ["Si", 0.083, 0.2761, 0.7054], ["O", 0.7519, 0.3936, 0.6866], ["Al", 0.606, 0.0907, 0.282], ["Al", 0.2726, 0.5878, 0.3564], ["O", 0.4547, 0.8525, 0.7456], ["O", 0.4594, 0.637, 0.3328], ["Al", 0.0637, 0.8069, 0.3969], ["Al", 0.7943, 0.1441, 0.5725], ["O", 0.9085, 0.4812, 0.7785], ["Al", 0.0608, 0.568, 0.825], ["O", 0.943, 0.2875, 0.7157], ["Al", 0.318, 0.5745, 0.6424], ["Al", 0.4094, 0.1923, 0.6933], ["Al", 0.1693, 0.2617, 0.3144], ["O", 0.0286, 0.5776, 0.8898], ["O", 0.2874, 0.1966, 0.2867], ["O", 0.1165, 0.3063, 0.4525], ["O", 0.3836, 0.0747, 0.5185], ["O", 0.642, 0.4609, 0.7846], ["O", 0.4668, 0.2483, 0.8484], ["Al", 0.9983, 0.1291, 0.4703], ["Al", 0.1457, 0.9531, 0.513], ["O", 0.1902, 0.3318, 0.7568], ["Al", 0.0521, 0.421, 0.4447], ["Al", 0.7178, 0.2465, 0.4753], ["O", 0.7848, 0.682, 0.2084], ["Al", 0.0821, 0.9909, 0.6611], ["O", 0.9738, 0.8894, 0.5354], ["O", 0.3953, 0.3727, 0.4429], ["O", 0.0806, 0.0795, 0.3399], ["Al", 0.539, 0.3613, 0.4201], ["O", 0.1803, 0.5956, 0.6075], ["O", 0.101, 0.4998, 0.3845], ["Al", 0.9354, 0.9933, 0.5755], ["O", 0.2881, 0.9799, 0.9039], ["O", 0.0009, 0.3596, 0.8301], ["Al", 0.2936, 0.8338, 0.3129], ["O", 0.6532, 0.1346, 0.5321], ["O", 0.1733, 0.0432, 0.8111], ["O", 0.7424, 0.2031, 0.6293], ["O", 0.7542, 0.9691, 0.5948], ["Al", 0.1998, 0.1518, 0.7553], ["O", 0.1801, 0.3581, 0.5481], ["O", 0.4941, 0.7516, 0.6486], ["Al", 0.3338, 0.5189, 0.7776], ["O", 0.9155, 0.1173, 0.5299], ["Al", 0.9115, 0.9714, 0.3636], ["Al", 0.2581, 0.3036, 0.6017], ["O", 0.8767, 0.0583, 0.4158], ["O", 0.8709, 0.3127, 0.4439], ["O", 0.9967, 0.9082, 0.2561], ["O", 0.1202, 0.7578, 0.8006], ["Al", 0.0183, 0.5457, 0.336], ["O", 0.8928, 0.8843, 0.64], ["O", 0.1835, 0.6438, 0.3021], ["O", 0.3992, 0.5002, 0.6065], ["Al", 0.5291, 0.0375, 0.7598], ["Al", 0.713, 0.2183, 0.6937], ["O", 0.6241, 0.543, 0.398], ["Al", 0.7351, 0.747, 0.7527], ["O", 0.9073, 0.3546, 0.5654], ["O", 0.7614, 0.1732, 0.2443], ["Al", 0.0313, 0.858, 0.8203], ["O", 0.1776, 0.8935, 0.3451], ["Al", 0.4985, 0.2575, 0.5357], ["Al", 0.4666, 0.56, 0.2693], ["O", 0.2576, 0.9281, 0.259], ["Al", 0.3328, 0.0749, 0.8476], ["H", 0.3182, 0.9722, 0.2293], ["H", 0.742, 0.3234, 0.2224], ["H", 0.0123, 0.8602, 0.2271], ["H", 0.2445, 0.4743, 0.2234], ["H", 0.9337, 0.8281, 0.9052], ["H", 0.0219, 0.6595, 0.8992], ["H", 0.0587, 0.3243, 0.8438], ["H", 0.1878, 0.9202, 0.9099]]}, "structure_after_r2scan": {"lattice_angstrom": [[10.97, 0.0, 0.0], [-5.485, 9.5, 0.0], [0.0, 0.0, 25.514]], "sites_fractional": [["W", 0.1392, 0.6622, 0.0607], ["S", 0.8062, 0.3298, 0.9974], ["S", 0.8072, 0.3278, 0.1197], ["W", 0.3064, 0.9958, 0.0605], ["S", 0.9731, 0.6633, 0.9995], ["S", 0.9715, 0.6613, 0.1221], ["W", 0.1392, 0.1627, 0.0602], ["S", 0.8071, 0.829, 0.998], ["S", 0.8048, 0.8325, 0.1203], ["W", 0.3063, 0.4959, 0.0599], ["S", 0.9745, 0.1632, 0.9974], ["S", 0.9715, 0.1625, 0.1209], ["W", 0.4725, 0.8287, 0.0601], ["S", 0.1409, 0.4977, 0.9983], ["S", 0.1388, 0.4942, 0.1216], ["W", 0.4728, 0.3288, 0.0595], ["S", 0.139, 0.9956, 0.9998], ["S", 0.1395, 0.9963, 0.1223], ["W", 0.6393, 0.6627, 0.0595], ["S", 0.3057, 0.3289, 0.9983], ["S", 0.3066, 0.3292, 0.1214], ["W", 0.8062, 0.9971, 0.0586], ["S", 0.4722, 0.6625, 0.9983], ["S", 0.4731, 0.6619, 0.1216], ["W", 0.6394, 0.1625, 0.0591], ["S", 0.3052, 0.8283, 0.9993], ["S", 0.3067, 0.8291, 0.1222], ["W", 0.8058, 0.4954, 0.0599], ["S", 0.4712, 0.1614, 0.9982], ["S", 0.4744, 0.1634, 0.1215], ["W", 0.9722, 0.8291, 0.0608], ["S", 0.6395, 0.4957, 0.998], ["S", 0.6383, 0.4957, 0.1205], ["W", 0.9733, 0.3292, 0.0588], ["S", 0.6375, 0.9949, 0.9977], ["S", 0.6402, 0.9966, 0.1209], ["Al", 0.7996, 0.6511, 0.37], ["Al", 0.1052, 0.7129, 0.6086], ["O", 0.4955, 0.9114, 0.2942], ["O", 0.4989, 0.2836, 0.3597], ["O", 0.8878, 0.4069, 0.3061], ["O", 0.6906, 0.6516, 0.6228], ["O", 0.7427, 0.1453, 0.3376], ["Al", 0.1007, 0.4576, 0.5586], ["O", 0.9178, 0.5874, 0.6121], ["O", 0.3294, 0.7811, 0.3761], ["Al", 0.729, 0.5352, 0.2446], ["O", 0.6391, 0.381, 0.5816], ["O", 0.0177, 0.2595, 0.2952], ["O", 0.2434, 0.0627, 0.7017], ["O", 0.1252, 0.5581, 0.4973], ["Si", 0.8717, 0.256, 0.2934], ["O", 0.9151, 0.8309, 0.3919], ["O", 0.2563, 0.6228, 0.8059], ["O", 0.5383, 0.438, 0.2716], ["Al", 0.3057, 0.8019, 0.7921], ["Al", 0.6994, 0.8261, 0.6373], ["O", 0.1247, 0.1144, 0.6064], ["O", 0.5507, 0.6677, 0.7624], ["Al", 0.2125, 0.7452, 0.4956], ["Al", 0.4488, 0.7907, 0.4221], ["O", 0.6085, 0.0877, 0.4394], ["O", 0.056, 0.1158, 0.7106], ["O", 0.6127, 0.3242, 0.4753], ["O", 0.4251, 0.3085, 0.645], ["O", 0.7838, 0.6474, 0.3031], ["O", 0.1488, 0.8404, 0.4578], ["O", 0.2807, 0.4101, 0.3539], ["Al", 0.8018, 0.3974, 0.6109], ["O", 0.2926, 0.4413, 0.2532], ["Si", 0.4664, 0.2749, 0.2975], ["Al", 0.8758, 0.7116, 0.6455], ["O", 0.4068, 0.9878, 0.8077], ["O", 0.378, 0.6107, 0.4262], ["Al", 0.7224, 0.0611, 0.3981], ["O", 0.0774, 0.8205, 0.6523], ["O", 0.5291, 0.1252, 0.7019], ["Al", 0.2628, 0.3076, 0.4923], ["O", 0.0101, 0.8232, 0.8865], ["O", 0.403, 0.2677, 0.7547], ["O", 0.9537, 0.6315, 0.378], ["O", 0.6023, 0.7336, 0.2551], ["O", 0.6968, 0.8554, 0.7075], ["O", 0.6096, 0.878, 0.3878], ["O", 0.8867, 0.8403, 0.7923], ["Al", 0.7966, 0.7924, 0.2602], ["Al", 0.8935, 0.3138, 0.7786], ["O", 0.5226, 0.1808, 0.2717], ["Si", 0.5121, 0.7512, 0.7153], ["O", 0.3778, 0.3089, 0.5445], ["O", 0.7562, 0.4165, 0.214], ["O", 0.4105, 0.4501, 0.8222], ["Si", 0.4927, 0.369, 0.8067], ["O", 0.1837, 0.8161, 0.5525], ["Al", 0.4347, 0.5084, 0.3945], ["Al", 0.1644, 0.0057, 0.2948], ["O", 0.7858, 0.9046, 0.3134], ["Al", 0.7892, 0.5075, 0.742], ["Al", 0.5501, 0.4734, 0.6124], ["Al", 0.5923, 0.8223, 0.3158], ["O", 0.1743, 0.3632, 0.6533], ["Al", 0.4992, 0.0164, 0.4979], ["O", 0.4027, 0.8357, 0.4839], ["O", 0.3426, 0.6, 0.7129], ["O", 0.7195, 0.1726, 0.7642], ["O", 0.1546, 0.1113, 0.4824], ["O", 0.8131, 0.6625, 0.7126], ["Si", 0.091, 0.2803, 0.7059], ["O", 0.7578, 0.3972, 0.6861], ["Al", 0.611, 0.0914, 0.2811], ["Al", 0.2763, 0.5905, 0.3565], ["O", 0.4634, 0.8576, 0.746], ["O", 0.4619, 0.6388, 0.3328], ["Al", 0.0698, 0.8131, 0.3964], ["Al", 0.8009, 0.1477, 0.5724], ["O", 0.9204, 0.4877, 0.7758], ["Al", 0.0687, 0.5737, 0.8236], ["O", 0.9518, 0.2923, 0.7168], ["Al", 0.3252, 0.5775, 0.6432], ["Al", 0.4171, 0.196, 0.6936], ["Al", 0.1789, 0.2712, 0.3109], ["O", 0.028, 0.5749, 0.8879], ["O", 0.2951, 0.1993, 0.2858], ["O", 0.1213, 0.3095, 0.4533], ["O", 0.3897, 0.0782, 0.5195], ["O", 0.6517, 0.4621, 0.7851], ["O", 0.4725, 0.252, 0.8492], ["Al", 0.0029, 0.1319, 0.4695], ["Al", 0.1496, 0.9551, 0.5131], ["O", 0.2014, 0.336, 0.7561], ["Al", 0.0581, 0.4251, 0.4452], ["Al", 0.723, 0.2501, 0.4751], ["O", 0.7879, 0.6856, 0.2079], ["Al", 0.0894, 0.9959, 0.6616], ["O", 0.9793, 0.8909, 0.5368], ["O", 0.4007, 0.3763, 0.4435], ["O", 0.0865, 0.086, 0.3373], ["Al", 0.5443, 0.3652, 0.4201], ["O", 0.1876, 0.5996, 0.6081], ["O", 0.106, 0.5046, 0.3852], ["Al", 0.9431, 0.998, 0.5758], ["O", 0.2895, 0.9761, 0.9025], ["O", 0.0123, 0.3651, 0.8299], ["Al", 0.2975, 0.8359, 0.3126], ["O", 0.6597, 0.1372, 0.5319], ["O", 0.182, 0.0479, 0.811], ["O", 0.7501, 0.2066, 0.6296], ["O", 0.7624, 0.9738, 0.5953], ["Al", 0.2083, 0.1575, 0.7557], ["O", 0.1878, 0.3633, 0.5485], ["O", 0.502, 0.755, 0.649], ["Al", 0.3394, 0.5216, 0.7785], ["O", 0.9211, 0.1197, 0.5296], ["Al", 0.9186, 0.9783, 0.3618], ["Al", 0.2655, 0.3082, 0.6019], ["O", 0.8817, 0.0619, 0.415], ["O", 0.8771, 0.3191, 0.4446], ["O", 0.001, 0.9115, 0.2554], ["O", 0.1289, 0.7633, 0.8], ["Al", 0.0221, 0.5486, 0.3363], ["O", 0.9008, 0.8893, 0.6407], ["O", 0.1875, 0.6458, 0.3025], ["O", 0.4072, 0.5041, 0.6072], ["Al", 0.5372, 0.0421, 0.7604], ["Al", 0.72, 0.2225, 0.6938], ["O", 0.6288, 0.547, 0.3981], ["Al", 0.7448, 0.7546, 0.7522], ["O", 0.915, 0.3583, 0.566], ["O", 0.7672, 0.1758, 0.2442], ["Al", 0.0402, 0.8636, 0.8199], ["O", 0.1849, 0.9003, 0.345], ["Al", 0.5041, 0.2612, 0.5361], ["Al", 0.4695, 0.5598, 0.2701], ["O", 0.261, 0.9288, 0.2586], ["Al", 0.3398, 0.0784, 0.8483], ["H", 0.3093, 0.9586, 0.2256], ["H", 0.7505, 0.3288, 0.2231], ["H", 0.0145, 0.864, 0.2257], ["H", 0.2481, 0.4431, 0.2209], ["H", 0.9296, 0.8205, 0.9025], ["H", 0.0197, 0.655, 0.8988], ["H", 0.0121, 0.3327, 0.8649], ["H", 0.1897, 0.9202, 0.9101]]}, "definitions": "The barrier for holes is the channel's valence edge less the insulator's, and that for electrons is the insulator's conduction edge less the channel's. By our own rule, the glass's valence edge passes over one filled level for every 20 anions, which in oxides usually puts it 0.2 to 0.7 eV under the highest, and with nitrogen can put it further. Its conduction edge passes over up to as many empty levels that are spread over fewer than ten atoms.", "run_times": ["r²SCAN and HSE06 on the channel in our DFT code, 2 runs (3 to 12 atoms): 22 to 28 s each on 16 vCPUs (AMD EPYC, Intel Xeon).", "melt, quench and vibrations of the glass with PET-MAD, 6 runs (125 atoms): 2,697 to 4,099 s each on 4 vCPUs (AMD EPYC).", "r²SCAN relaxation of the glass in our DFT code, 6 runs (125 atoms): 99 to 333 s each on 16 vCPUs (AMD EPYC, Intel Xeon).", "levels of the glass in our DFT code, once with HSE06 and twice with dielectric-dependent PBE0, 6 runs (125 atoms): 133 to 356 s each on 16 vCPUs (AMD EPYC, Intel Xeon).", "melt and quench of the film with PET-MAD, 16 runs (147 atoms): 881 to 2,013 s each on 4 vCPUs (Intel Xeon).", "relaxation of the sheet on the film with PET-MAD and D3, 16 runs (183 atoms): 630 to 2,398 s each on 4 vCPUs (AMD EPYC).", "r²SCAN+rVV10 relaxation of the stack in our DFT code, 16 runs (183 atoms): 53 to 1,229 s each on 16 vCPUs (AMD EPYC, Intel Xeon)."]}